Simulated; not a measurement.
{"formula": "Co2Pd2Pt", "space_group": "Immm", "property": "relaxed structure and formation energy", "method": {"name": "r²SCAN", "program": "dft", "known_error": "On magnetic metals in our tests, it missed measured formation enthalpies by 0.08 eV per atom and volumes by 2% on average. Its competing phases and elements may have used any of our builds. Put on one zero, their energies agreed within 0.13 meV per atom in nine of ten, but about one magnetic run in fifty ended in another state."}, "notes": ["A learned potential took the relaxation's first steps, and DFT finished it. No distortion of lower symmetry was looked for, except any that an order of spins or orbitals brings, so the crystal may be unstable against one.", "The values with spin–orbit coupling rest on a further run, with no atom moved and the spins started along c. All the others leave it out.", "The hull is built from a list of measured and predicted phases of these elements, in the same method. Most of those were relaxed by a learned potential and then loosely by DFT, which in a few left the potential's cell as it was.", "In our tests the cohesive energies of 22 transition metals missed by 0.4 eV per atom on average, and a compound carries its elements' errors in proportion.", "The states at the Fermi level are averaged over about 0.1 eV.", "The formation energy is relative to ferromagnetic fcc Co (lower in r²SCAN than its usual form), fcc Pd (ferromagnetic in r²SCAN, unlike the real metal; the moments lower that metal by about 10 meV per Pd atom) and fcc Pt.", "Our list of phases has no other structure of this formula, so none was compared.", "r²SCAN puts the magnetic metals Cr, Fe and Co too low in energy beside many of their compounds, so one that has been made can seem unstable, most of all where that element is among its competing phases. In our tests, the formation energies of CoSb, Co₂P, Zr₂Co, HfCo₂, FeGe, FeSi and Cr₃Si lay about 0.1 to 0.2 eV per atom above measured ones, but those of Pt's alloys with Cr or Fe (CrPt₃, FePt, FePt₃ and Fe₃Pt) lay about as far below.", "r²SCAN can give a metal moments that are too large, or that the real one lacks, and can choose the wrong order."], "values": {"formation_energy_eV_per_atom": -0.044, "energy_above_hull_meV_per_atom": 38, "cohesive_energy_eV_per_atom": 4.71, "band_gap_eV": 0.0, "states_at_fermi_level_per_eV_per_atom": 0.67, "unenhanced_sommerfeld_coefficient_mJ_per_K2_per_mol_of_atoms": 1.58, "density_g_per_cm3": 12.78, "volume_Å3_per_atom": 13.67, "magnetic_order": "ferromagnetic", "kind_of_order_is_decided_in_this_method": true, "net_moment_μB_per_formula_unit": 5.19, "formation_energy_with_spin_orbit_eV_per_atom": -0.038, "band_gap_with_spin_orbit_eV": 0.0, "states_at_fermi_level_with_spin_orbit_per_eV_per_atom": 0.71, "dimensions_of_bonding": 3, "is_polar": false, "nearest_neighbours_Å": {"Co–Co": 2.61, "Co–Pt": 2.65, "Pd–Pt": 2.66}, "neighbours": {"Co": "3 Co (1 at 2.61 and 2 at 2.69 Å), 4 Pt at 2.65 Å and 5 Pd (4 at 2.68 and 1 at 2.80 Å) [cuboctahedron]", "Pd": "1 Pt at 2.66 Å, 5 Co (4 at 2.68 and 1 at 2.80 Å) and 6 Pd (2 at 2.69 and 4 at 2.73 Å) [cuboctahedron]", "Pt": "8 Co at 2.65 Å, 2 Pd at 2.66 Å and 2 Pt at 2.69 Å [cuboctahedron]"}, "lowest_mixture_of_other_formulas": [{"formula": "Co3Pt", "space_group": "P6_3/mmc", "share_of_atoms": 0.41, "formation_energy_eV_per_atom": -0.117, "structure_is_from": "the Materials Project"}, {"formula": "CoPd8", "space_group": "I4/mmm", "share_of_atoms": 0.395, "formation_energy_eV_per_atom": -0.021, "structure_is_from": "OQMD"}, {"formula": "CoPdPt2", "space_group": "P4/mmm", "share_of_atoms": 0.195, "formation_energy_eV_per_atom": -0.133, "structure_is_by_analogy": true}], "energy_above_that_mixture_meV_per_atom": 38}, "structure": {"cell": {"a": 2.691, "b": 3.756, "c": 13.517}, "sites": [["Co", "4i", 0, 0, 0.4035], ["Pd", "4i", 0, 0, 0.1965], ["Pt", "2a", 0, 0, 0]], "relaxed_in": "r²SCAN", "before_relaxation": {"source": "a calculated one from the Alexandria database", "space_group": "Immm", "cell": {"a": 2.709, "b": 3.747, "c": 13.656}, "sites": [["Co", "4i", 0, 0, 0.4041], ["Pd", "4i", 0, 0, 0.1961], ["Pt", "2a", 0, 0, 0]]}}, "run_times": {"relaxation_and_ground_state": ["The learned potential PET-OMat, first guess at the structure, which DFT may not use (5 atoms): 7 s on 4 vCPUs (Intel Xeon).", "r²SCAN single point, 11 runs: from 10 s (5 atoms, 120 k-points, spin-polarised) to 33 s (10 atoms, 320 k-points, spin-polarised, light settings) on 4 vCPUs (AMD EPYC), summing to 3.7 min.", "r²SCAN single point, 9 runs (spin-polarised): from 13 s (10 atoms, 400 k-points, light settings) to 27 s (20 atoms, 240 k-points, light settings) on 16 vCPUs (AMD EPYC), summing to 3.1 min.", "r²SCAN relaxation, 5 runs (spin-polarised): from 11 s (5 atoms, 560 k-points, 6 steps) to 29 s (10 atoms, 280 k-points, 6 steps) on 16 vCPUs (AMD EPYC), summing to 1.8 min.", "r²SCAN single point with band energies (5 atoms, 1,280 k-points, bands at 535 k-points, spin-polarised): 15 s on 16 vCPUs (AMD EPYC).", "r²SCAN single point with density of states (5 atoms, 384 k-points, 3,072-point k-mesh for the density of states, spin-polarised): 13 s on 16 vCPUs (AMD EPYC).", "r²SCAN+SOC single point with density of states (5 atoms, 384 k-points, 3,072-point k-mesh for the density of states): 30 s on 16 vCPUs (AMD EPYC).", "Together these used 1.8 vCPU-hours."]}}